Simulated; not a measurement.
{"material": "Ag on BP(110)", "family": "semiconductors under one contact", "design": {"semiconductor": "BP", "face": "(110)", "contact": "Ag"}, "name": "Ag on BP(110)", "semiconductor": "BP", "semiconductor_face": "(110)", "contact": "Ag", "contact_structure": "fcc", "contact_space_group": "Fm-3m", "spin": "none, so any magnetic order is left out", "terminating_element": null, "segregated_element": null, "method": "Periodic cells of alternating semiconductor and contact, each with two interfaces and its own orientation of the contact, which takes the strain. The learned potential PET-MAD chose each cell's endings and arrangement. Our DFT code then relaxed all but the semiconductor's middle in r²SCAN (PAW, 480 eV). A barrier joins r²SCAN's Fermi level to the bulk's HSE06 band edges through the electrostatic potential in that middle, with spin–orbit coupling in the valence edge. It and the interface energy are means of the cell's two interfaces. The interface energy is against the bulk semiconductor and the strained contact, whose strain energy is the learned potential's, at the chemical potentials given, which are in the middle of any range that is left free, and against the pure element for any added atoms. That with no reservoir has each cell at the potentials that favour it least, of those that the two crystals allow. A relaxation has settled once its forces are under 0.12 eV/Å and the next step promises under 0.03 eV, or once they are under 0.35 eV/Å and two steps have gained under 0.03 eV.", "check_against_measurements": {"summary": "The calculated electron barriers were compared with 84 published values, for cleanly laid metals and a few silicides on 16 semiconductors, and their difference between two semiconductors under one contact was 0.42 eV off (root mean square), or 0.38 eV without two partly finished cases. Diamond, SiC, GaN and ZnO were then set aside, as their barriers had been 0.6 to 1.2 eV off in separate checks of changing the contact, and on the other eleven it was 0.30 eV off, against 0.58 eV for predicting none, with barriers that were 0.16 eV too low on average, and nearly 0.4 eV on ZnS, ZnTe and CdTe. The difference between two contacts on one III–V crystal was worse than predicting none, and so was that between two nitrides or other such compounds on Si or Ge. On Ge, counting a later comparison, six of the seven contacts that were calculated under 0.35 eV measure 0.49 to 0.60. The ordered alloys, InAs, GaSb, AlSb, AlP, BP, BAs, BeTe, CdSe, the polar faces of CdS, compound contacts on any of these but Si and Ge, hole barriers, interface energies and the effect of changing the face are unchecked.", "properties": {"electron barrier": {"bar": "missed, with an error in a change of 0.42 eV, against a bar of 0.40 and 1.50 for predicting no change, once two partly finished cases are counted", "least_change_taken_as_resolved": "0.45 eV"}}, "failed": {"a barrier's change between two contacts on one III–V crystal": "an error in a change of 0.22 eV, against a bar of 0.40 and 0.17 for predicting no change", "a barrier's change between two nitrides or other such compounds on Si or Ge": "an error in a change of 0.36 eV, against a bar of 0.40 and 0.26 for predicting no change"}}, "notes": ["every interface is clean and at 0 K; the search lets the outer 3 to 4 Å of each crystal mix, which for a reactive metal can take up most or all of the contact, as that may be only 11 Å thick", "the search is short and can miss the lowest arrangement, and the barriers have no image lowering or band bending", "the k-mesh is shifted to leave out the zone's centre, so states at a band's very edge aren't sampled; a negative barrier means that the Fermi level lies in the band, and its size is rough", "VASP supplied the band edges' small steps from the k-mesh to the true extrema, and the spin–orbit shift"], "electron_barrier_eV": 1.18, "hole_barrier_eV": 0.77, "hse06_band_gap_eV": 1.95, "interface_energy_J_per_m2": 1.88, "interface_energy_with_no_reservoir_J_per_m2": 1.88, "values_are": "means over the cells", "cells_without_a_result": 0, "barrier_standard_error_eV": 0.08, "barrier_standard_error_is": "from the 0.14 eV by which such a contact's cells usually scatter", "chemical_potentials_against_the_elements_eV": {"B": -0.48, "P": -0.48, "Ag": 0.0}, "cells": [{"contact_face": "(111)", "contact_strains_percent": [4.5, -4.8], "area_angstrom2": 72.6, "formula": "Ag60B60P60", "electron_barrier_eV": 1.18, "hole_barrier_eV": 0.77, "interface_energy_J_per_m2": 1.88, "k_mesh": [6, 2, 1], "largest_force_eV_per_angstrom": 0.04, "relaxation_settled": true, "thickest_mixed_layer_angstrom": 0.0, "contact_atoms": 60, "contact_atoms_over_3.6_angstrom_from_the_semiconductors": 40, "structure_from_the_learned_potential": {"lattice_angstrom": [[3.205, 4.532, 0.0], [-9.614, 9.064, 0.0], [-0.291, -1.035, 33.872]], "species": ["Ag", "Ag", "Ag", "Ag", "Ag", "Ag", "Ag", "Ag", "Ag", "Ag", "Ag", "Ag", "Ag", "Ag", "Ag", "Ag", "Ag", "Ag", "Ag", "Ag", "P", "P", "P", "P", "P", "B", "B", "B", "B", "B", "P", "P", "P", "P", "P", "B", "B", "B", "B", "B", "B", "P", "B", "P", "B", "P", "B", "P", "B", "P", "B", "P", "B", "P", "B", "P", "B", "P", "B", "P", "B", "P", "B", "P", "B", "P", "B", "P", "B", "P", "B", "P", "B", "P", "B", "P", "B", "P", "B", "P", "B", "P", "B", "P", "B", "P", "B", "P", "B", "P", "B", "P", "B", "P", "B", "P", "B", "P", "B", "P", "B", "P", "B", "P", "B", "P", "B", "P", "B", "P", "B", "P", "B", "P", "B", "P", "B", "P", "B", "P", "B", "B", "B", "B", "B", "P", "P", "P", "P", "P", "B", "B", "B", "B", "B", "P", "P", "P", "P", "P", "Ag", "Ag", "Ag", "Ag", "Ag", "Ag", "Ag", "Ag", "Ag", "Ag", "Ag", "Ag", "Ag", "Ag", "Ag", "Ag", "Ag", "Ag", "Ag", "Ag", "Ag", "Ag", "Ag", "Ag", "Ag", "Ag", "Ag", "Ag", "Ag", "Ag", "Ag", "Ag", "Ag", "Ag", "Ag", "Ag", "Ag", "Ag", "Ag", "Ag"], "cartesian_positions_angstrom": [[-1.885, 9.324, -13.431], [-2.207, 4.312, -13.422], [-4.776, 9.716, -13.392], [0.645, 3.771, -13.37], [-6.066, 12.37, -13.363], [-6.328, 7.43, -13.356], [-7.661, 10.08, -13.357], [-3.387, 6.995, -13.326], [-0.892, 1.426, -13.325], [-0.499, 6.488, -13.27], [-3.839, 3.822, -11.136], [-1.037, 3.115, -11.141], [-7.707, 11.717, -11.077], [-3.471, 8.841, -11.057], [-4.716, 11.37, -11.032], [-4.951, 6.448, -10.975], [-6.381, 9.19, -10.953], [-2.086, 5.937, -10.855], [0.299, 0.454, -10.811], [0.662, 5.361, -10.598], [-6.385, 12.482, -8.825], [-6.396, 7.925, -8.82], [0.011, 3.42, -8.811], [-3.206, 7.91, -8.798], [-3.218, 3.383, -8.784], [-1.611, 2.334, -8.766], [-1.609, 6.846, -8.731], [1.612, 2.374, -8.711], [-4.806, 6.875, -8.676], [-4.797, 11.429, -8.676], [-8.003, 10.195, -7.251], [1.608, 5.672, -7.248], [-4.803, 10.179, -7.237], [-1.606, 5.657, -7.231], [-4.809, 5.643, -7.225], [-3.204, 4.549, -7.204], [-6.407, 9.084, -7.204], [-3.204, 9.075, -7.201], [0.002, 0.034, -7.203], [-0.001, 4.564, -7.198], [-4.806, 11.329, -5.611], [-6.41, 7.932, -5.615], [-1.601, 6.797, -5.608], [-3.203, 3.4, -5.613], [-4.808, 6.796, -5.607], [-3.205, 7.929, -5.611], [1.606, 2.269, -5.615], [-6.406, 12.469, -5.618], [-1.598, 2.269, -5.614], [0.004, 3.405, -5.616], [-6.409, 9.064, -4.006], [-4.807, 10.197, -4.006], [-3.205, 4.532, -4.006], [-1.602, 5.665, -4.006], [-3.205, 9.064, -4.006], [-4.807, 5.665, -4.006], [0.0, 0.0, -4.006], [-8.012, 10.197, -4.006], [0.0, 4.532, -4.006], [1.602, 5.665, -4.006], [-4.807, 11.33, -2.403], [-6.409, 7.931, -2.403], [-1.602, 6.798, -2.403], [-3.205, 3.399, -2.403], [-4.807, 6.798, -2.403], [-3.205, 7.931, -2.403], [1.602, 2.266, -2.403], [-6.409, 12.463, -2.403], [-1.602, 2.266, -2.403], [0.0, 3.399, -2.403], [-6.409, 9.064, -0.801], [-4.807, 10.197, -0.801], [-3.205, 4.532, -0.801], [-1.602, 5.665, -0.801], [-3.205, 9.064, -0.801], [-4.807, 5.665, -0.801], [0.0, 0.0, -0.801], [-8.012, 10.197, -0.801], [0.0, 4.532, -0.801], [1.602, 5.665, -0.801], [-4.807, 11.33, 0.801], [-6.409, 7.931, 0.801], [-1.602, 6.798, 0.801], [-3.205, 3.399, 0.801], [-4.807, 6.798, 0.801], [-3.205, 7.931, 0.801], [1.602, 2.266, 0.801], [-6.409, 12.463, 0.801], [-1.602, 2.266, 0.801], [0.0, 3.399, 0.801], [-6.409, 9.064, 2.403], [-4.807, 10.197, 2.403], [-3.205, 4.532, 2.403], [-1.602, 5.665, 2.403], [-3.205, 9.064, 2.403], [-4.807, 5.665, 2.403], [0.0, 0.0, 2.403], [-8.012, 10.197, 2.403], [0.0, 4.532, 2.403], [1.602, 5.665, 2.403], [-4.807, 11.33, 4.006], [-6.409, 7.931, 4.006], [-1.602, 6.798, 4.006], [-3.205, 3.399, 4.006], [-4.807, 6.798, 4.006], [-3.205, 7.931, 4.006], [1.602, 2.266, 4.006], [-6.409, 12.463, 4.006], [-1.602, 2.266, 4.006], [0.0, 3.399, 4.006], [-6.409, 9.063, 5.617], [-4.808, 10.2, 5.616], [-3.21, 4.527, 5.609], [-1.608, 5.66, 5.611], [-3.208, 9.06, 5.613], [-4.812, 5.664, 5.615], [0.0, 0.001, 5.615], [-8.011, 10.199, 5.614], [-0.004, 4.528, 5.609], [1.599, 5.662, 5.612], [1.593, 2.294, 7.196], [-4.813, 11.359, 7.2], [-1.608, 6.802, 7.203], [-4.811, 6.813, 7.206], [-1.611, 2.276, 7.204], [-3.214, 3.372, 7.227], [-0.013, 3.384, 7.229], [-3.206, 7.908, 7.239], [-6.411, 12.465, 7.244], [-6.407, 7.923, 7.251], [-3.202, 9.155, 8.682], [-3.212, 4.6, 8.682], [-6.411, 9.163, 8.716], [-0.017, 4.574, 8.725], [-0.019, 0.064, 8.761], [1.578, 5.642, 8.789], [-1.613, 5.636, 8.804], [-8.013, 10.211, 8.805], [-4.793, 10.208, 8.82], [-4.802, 5.652, 8.823], [-7.352, 12.209, 10.588], [-7.7, 7.299, 10.763], [-0.48, 3.748, 10.889], [-4.759, 6.955, 10.934], [-3.335, 4.214, 10.999], [-3.089, 9.126, 11.038], [-1.833, 6.594, 11.05], [-6.065, 9.473, 11.078], [1.041, 6.107, 11.145], [-8.981, 9.927, 11.142], [-6.066, 11.319, 13.249], [0.693, 2.686, 13.306], [-6.369, 6.346, 13.311], [-3.445, 5.911, 13.368], [-0.549, 5.442, 13.396], [-4.69, 8.557, 13.387], [-1.799, 8.158, 13.402], [-2.138, 3.196, 13.413], [2.311, 4.912, 13.42], [-7.592, 8.979, 13.413], [-7.632, 10.719, 15.711], [-5.995, 12.954, 15.756], [0.722, 4.36, 15.752], [-0.879, 2.1, 15.767], [-0.532, 7.106, 15.786], [-3.411, 7.55, 15.78], [-2.159, 4.858, 15.756], [-5.062, 5.314, 15.72], [-4.76, 10.282, 15.691], [-6.301, 7.976, 15.768], [1.999, 3.316, 18.13], [0.405, 1.045, 18.13], [0.759, 6.046, 18.165], [-0.875, 3.808, 18.128], [-3.77, 4.29, 18.1], [-3.465, 9.264, 18.086], [-2.106, 6.512, 18.171], [-5.008, 6.961, 18.157], [-7.925, 7.393, 18.137], [-6.348, 9.676, 18.1]]}, "structure_relaxed_in_r2scan": {"lattice_angstrom": [[3.205, 4.532, 0.0], [-9.614, 9.064, 0.0], [-0.309, -1.029, 33.826]], "species": ["Ag", "Ag", "Ag", "Ag", "Ag", "Ag", "Ag", "Ag", "Ag", "Ag", "Ag", "Ag", "Ag", "Ag", "Ag", "Ag", "Ag", "Ag", "Ag", "Ag", "P", "P", "P", "P", "P", "B", "B", "B", "B", "B", "P", "P", "P", "P", "P", "B", "B", "B", "B", "B", "B", "P", "B", "P", "B", "P", "B", "P", "B", "P", "B", "P", "B", "P", "B", "P", "B", "P", "B", "P", "B", "P", "B", "P", "B", "P", "B", "P", "B", "P", "B", "P", "B", "P", "B", "P", "B", "P", "B", "P", "B", "P", "B", "P", "B", "P", "B", "P", "B", "P", "B", "P", "B", "P", "B", "P", "B", "P", "B", "P", "B", "P", "B", "P", "B", "P", "B", "P", "B", "P", "B", "P", "B", "P", "B", "P", "B", "P", "B", "P", "B", "B", "B", "B", "B", "P", "P", "P", "P", "P", "B", "B", "B", "B", "B", "P", "P", "P", "P", "P", "Ag", "Ag", "Ag", "Ag", "Ag", "Ag", "Ag", "Ag", "Ag", "Ag", "Ag", "Ag", "Ag", "Ag", "Ag", "Ag", "Ag", "Ag", "Ag", "Ag", "Ag", "Ag", "Ag", "Ag", "Ag", "Ag", "Ag", "Ag", "Ag", "Ag", "Ag", "Ag", "Ag", "Ag", "Ag", "Ag", "Ag", "Ag", "Ag", "Ag"], "cartesian_positions_angstrom": [[-1.882, 9.298, -13.427], [-2.207, 4.307, -13.42], [-4.775, 9.688, -13.4], [0.656, 3.774, -13.37], [-6.06, 12.363, -13.364], [-6.335, 7.408, -13.358], [-7.66, 10.068, -13.366], [-3.407, 6.984, -13.321], [-0.896, 1.432, -13.325], [-0.52, 6.494, -13.263], [-3.818, 3.813, -11.122], [-0.998, 3.133, -11.155], [-7.682, 11.702, -11.098], [-3.472, 8.791, -11.069], [-4.731, 11.319, -11.048], [-4.983, 6.418, -10.98], [-6.394, 9.143, -10.982], [-2.102, 5.948, -10.844], [0.292, 0.453, -10.82], [0.662, 5.383, -10.597], [-6.396, 12.484, -8.818], [-6.4, 7.935, -8.81], [-0.0, 3.422, -8.797], [-3.208, 7.923, -8.787], [-3.22, 3.392, -8.768], [-1.612, 2.34, -8.75], [-1.607, 6.872, -8.694], [1.604, 2.376, -8.699], [-4.804, 6.893, -8.653], [-4.8, 11.438, -8.666], [-8.01, 10.195, -7.235], [1.602, 5.667, -7.232], [-4.806, 10.185, -7.224], [-1.609, 5.649, -7.213], [-4.81, 5.644, -7.213], [-3.208, 4.553, -7.184], [-6.409, 9.092, -7.188], [-3.206, 9.086, -7.183], [-0.004, 0.033, -7.189], [-0.004, 4.561, -7.184], [-4.811, 11.337, -5.61], [-6.412, 7.934, -5.615], [-1.604, 6.802, -5.608], [-3.205, 3.398, -5.61], [-4.81, 6.804, -5.607], [-3.206, 7.931, -5.611], [1.6, 2.271, -5.613], [-6.411, 12.468, -5.616], [-1.603, 2.27, -5.614], [-0.001, 3.401, -5.612], [-6.409, 9.064, -4.006], [-4.807, 10.197, -4.006], [-3.205, 4.532, -4.006], [-1.602, 5.665, -4.006], [-3.205, 9.064, -4.006], [-4.807, 5.665, -4.006], [0.0, 0.0, -4.006], [-8.012, 10.197, -4.006], [0.0, 4.532, -4.006], [1.602, 5.665, -4.006], [-4.807, 11.33, -2.403], [-6.409, 7.931, -2.403], [-1.602, 6.798, -2.403], [-3.205, 3.399, -2.403], [-4.807, 6.798, -2.403], [-3.205, 7.931, -2.403], [1.602, 2.266, -2.403], [-6.409, 12.463, -2.403], [-1.602, 2.266, -2.403], [0.0, 3.399, -2.403], [-6.409, 9.064, -0.801], [-4.807, 10.197, -0.801], [-3.205, 4.532, -0.801], [-1.602, 5.665, -0.801], [-3.205, 9.064, -0.801], [-4.807, 5.665, -0.801], [0.0, 0.0, -0.801], [-8.012, 10.197, -0.801], [0.0, 4.532, -0.801], [1.602, 5.665, -0.801], [-4.807, 11.33, 0.801], [-6.409, 7.931, 0.801], [-1.602, 6.798, 0.801], [-3.205, 3.399, 0.801], [-4.807, 6.798, 0.801], [-3.205, 7.931, 0.801], [1.602, 2.266, 0.801], [-6.409, 12.463, 0.801], [-1.602, 2.266, 0.801], [0.0, 3.399, 0.801], [-6.409, 9.064, 2.403], [-4.807, 10.197, 2.403], [-3.205, 4.532, 2.403], [-1.602, 5.665, 2.403], [-3.205, 9.064, 2.403], [-4.807, 5.665, 2.403], [0.0, 0.0, 2.403], [-8.012, 10.197, 2.403], [0.0, 4.532, 2.403], [1.602, 5.665, 2.403], [-4.807, 11.33, 4.006], [-6.409, 7.931, 4.006], [-1.602, 6.798, 4.006], [-3.205, 3.399, 4.006], [-4.807, 6.798, 4.006], [-3.205, 7.931, 4.006], [1.602, 2.266, 4.006], [-6.409, 12.463, 4.006], [-1.602, 2.266, 4.006], [0.0, 3.399, 4.006], [-6.412, 9.067, 5.615], [-4.81, 10.2, 5.615], [-3.211, 4.534, 5.609], [-1.608, 5.664, 5.613], [-3.209, 9.067, 5.612], [-4.811, 5.667, 5.617], [-0.003, 0.003, 5.614], [-8.013, 10.197, 5.61], [-0.006, 4.534, 5.609], [1.598, 5.662, 5.61], [1.597, 2.292, 7.184], [-4.814, 11.36, 7.189], [-1.607, 6.816, 7.188], [-4.812, 6.823, 7.194], [-1.608, 2.284, 7.186], [-3.212, 3.373, 7.217], [-0.01, 3.378, 7.216], [-3.208, 7.914, 7.228], [-6.414, 12.462, 7.229], [-6.413, 7.926, 7.237], [-3.203, 9.166, 8.667], [-3.207, 4.622, 8.654], [-6.414, 9.164, 8.708], [-0.007, 4.608, 8.683], [-0.01, 0.072, 8.743], [1.583, 5.652, 8.773], [-1.613, 5.65, 8.796], [-8.015, 10.215, 8.789], [-4.799, 10.211, 8.811], [-4.804, 5.66, 8.814], [-7.334, 12.241, 10.598], [-7.688, 7.316, 10.764], [-0.483, 3.782, 10.896], [-4.76, 6.915, 10.97], [-3.353, 4.2, 11.009], [-3.082, 9.082, 11.054], [-1.818, 6.551, 11.075], [-6.013, 9.468, 11.105], [1.078, 6.115, 11.135], [-8.927, 9.958, 11.16], [-6.057, 11.331, 13.254], [0.7, 2.709, 13.318], [-6.362, 6.336, 13.312], [-3.428, 5.897, 13.376], [-0.526, 5.44, 13.398], [-4.676, 8.548, 13.412], [-1.796, 8.154, 13.417], [-2.138, 3.201, 13.412], [2.332, 4.931, 13.416], [-7.569, 8.988, 13.419], [-7.633, 10.732, 15.699], [-5.989, 12.961, 15.74], [0.736, 4.365, 15.746], [-0.88, 2.118, 15.753], [-0.534, 7.111, 15.784], [-3.406, 7.548, 15.782], [-2.15, 4.857, 15.749], [-5.062, 5.32, 15.713], [-4.762, 10.293, 15.679], [-6.299, 7.98, 15.759], [1.998, 3.318, 18.104], [0.391, 1.057, 18.103], [0.747, 6.05, 18.137], [-0.878, 3.809, 18.11], [-3.781, 4.29, 18.075], [-3.482, 9.263, 18.061], [-2.115, 6.502, 18.143], [-5.022, 6.949, 18.117], [-7.934, 7.391, 18.099], [-6.364, 9.683, 18.073]]}}, {"contact_face": "(111)", "contact_strains_percent": [6.2, -6.3], "area_angstrom2": 58.1, "formula": "Ag48B48P48", "electron_barrier_eV": 1.17, "hole_barrier_eV": 0.77, "interface_energy_J_per_m2": 1.85, "k_mesh": [6, 4, 1], "largest_force_eV_per_angstrom": 0.034, "relaxation_settled": true, "thickest_mixed_layer_angstrom": 0.0, "contact_atoms": 48, "contact_atoms_over_3.6_angstrom_from_the_semiconductors": 32, "structure_from_the_learned_potential": {"lattice_angstrom": [[3.205, 4.532, 0.0], [-9.614, 4.532, 0.0], [1.434, 1.55, 33.829]], "species": ["Ag", "Ag", "Ag", "Ag", "Ag", "Ag", "Ag", "Ag", "Ag", "Ag", "Ag", "Ag", "Ag", "Ag", "Ag", "Ag", "P", "P", "P", "P", "B", "B", "B", "B", "P", "P", "P", "P", "B", "B", "B", "B", "B", "P", "B", "P", "B", "P", "B", "P", "B", "P", "B", "P", "B", "P", "B", "P", "B", "P", "B", "P", "B", "P", "B", "P", "B", "P", "B", "P", "B", "P", "B", "P", "B", "P", "B", "P", "B", "P", "B", "P", "B", "P", "B", "P", "B", "P", "B", "P", "B", "P", "B", "P", "B", "P", "B", "P", "B", "P", "B", "P", "B", "P", "B", "P", "B", "B", "B", "B", "P", "P", "P", "P", "B", "B", "B", "B", "P", "P", "P", "P", "Ag", "Ag", "Ag", "Ag", "Ag", "Ag", "Ag", "Ag", "Ag", "Ag", "Ag", "Ag", "Ag", "Ag", "Ag", "Ag", "Ag", "Ag", "Ag", "Ag", "Ag", "Ag", "Ag", "Ag", "Ag", "Ag", "Ag", "Ag", "Ag", "Ag", "Ag", "Ag"], "cartesian_positions_angstrom": [[1.506, 5.054, -13.408], [-8.499, 4.514, -13.386], [-1.297, 5.495, -13.377], [-5.738, 3.809, -13.348], [-2.885, 3.239, -13.35], [-4.057, 5.98, -13.342], [0.006, 2.731, -13.321], [-6.769, 6.679, -13.246], [-4.259, 7.644, -11.147], [2.652, 4.019, -11.096], [-4.545, 2.591, -11.07], [-1.601, 2.141, -11.003], [-0.132, 4.546, -10.983], [-8.379, 6.093, -10.9], [-2.962, 4.93, -10.838], [-5.733, 5.336, -10.581], [-3.182, 3.412, -8.825], [0.011, 3.389, -8.809], [-6.399, 3.416, -8.812], [-6.42, 7.915, -8.784], [-4.816, 6.862, -8.769], [1.602, 2.317, -8.72], [-4.796, 2.374, -8.7], [-1.593, 2.362, -8.669], [-1.59, 5.657, -7.248], [-4.797, 5.67, -7.248], [-1.597, 1.115, -7.23], [-8.014, 5.654, -7.229], [0.006, 4.549, -7.203], [0.004, 0.014, -7.202], [-3.2, 4.563, -7.203], [-6.407, 4.562, -7.199], [-4.801, 6.802, -5.614], [-6.403, 3.404, -5.615], [-4.802, 2.268, -5.614], [-3.201, 3.405, -5.616], [-8.009, 6.798, -5.608], [-6.407, 7.932, -5.611], [-1.6, 2.266, -5.608], [0.002, 3.401, -5.613], [-6.409, 4.532, -4.006], [-4.807, 5.665, -4.006], [-3.205, 4.532, -4.006], [-1.602, 5.665, -4.006], [-9.614, 4.532, -4.006], [-8.012, 5.665, -4.006], [0.0, 4.532, -4.006], [-1.602, 1.133, -4.006], [-4.807, 6.798, -2.403], [-6.409, 3.399, -2.403], [-4.807, 2.266, -2.403], [-3.205, 3.399, -2.403], [-8.012, 6.798, -2.403], [-6.409, 7.931, -2.403], [-1.602, 2.266, -2.403], [0.0, 3.399, -2.403], [-6.409, 4.532, -0.801], [-4.807, 5.665, -0.801], [-3.205, 4.532, -0.801], [-1.602, 5.665, -0.801], [-6.409, 9.064, -0.801], [-8.012, 5.665, -0.801], [0.0, 4.532, -0.801], [-1.602, 1.133, -0.801], [-4.807, 6.798, 0.801], [-6.409, 3.399, 0.801], [-4.807, 2.266, 0.801], [-3.205, 3.399, 0.801], [-8.012, 6.798, 0.801], [-6.409, 7.931, 0.801], [-1.602, 2.266, 0.801], [0.0, 3.399, 0.801], [-6.409, 4.532, 2.403], [-4.807, 5.665, 2.403], [-3.205, 4.532, 2.403], [-1.602, 5.665, 2.403], [-9.614, 4.532, 2.403], [-8.012, 5.665, 2.403], [0.0, 4.532, 2.403], [-1.602, 1.133, 2.403], [-4.807, 6.798, 4.006], [-6.409, 3.399, 4.006], [-4.807, 2.266, 4.006], [-3.205, 3.399, 4.006], [-8.012, 6.798, 4.006], [-6.409, 7.931, 4.006], [-1.602, 2.266, 4.006], [0.0, 3.399, 4.006], [-6.412, 4.529, 5.61], [-4.81, 5.663, 5.613], [-3.208, 4.53, 5.61], [-1.606, 5.664, 5.612], [-9.614, 4.532, 5.614], [-8.013, 5.667, 5.614], [-0.0, 4.535, 5.614], [-1.602, 1.135, 5.612], [-1.612, 2.294, 7.193], [1.596, 2.291, 7.2], [-4.811, 6.808, 7.204], [-4.814, 2.276, 7.205], [-3.218, 3.384, 7.23], [-6.415, 3.374, 7.231], [-0.001, 3.398, 7.242], [-6.407, 7.916, 7.243], [-6.41, 4.614, 8.678], [0.001, 0.101, 8.694], [-3.216, 4.576, 8.725], [-0.02, 4.594, 8.757], [-1.626, 5.644, 8.79], [-1.602, 1.143, 8.798], [-4.809, 5.645, 8.811], [-7.999, 5.669, 8.82], [-0.958, 3.109, 10.569], [1.822, 2.675, 10.815], [-3.609, 3.851, 10.934], [-4.952, 6.772, 10.995], [-6.428, 4.368, 11.018], [-9.329, 4.831, 11.052], [-2.123, 6.242, 11.124], [0.606, 5.367, 11.115], [0.194, 2.078, 13.261], [-6.589, 6.082, 13.336], [-2.587, 2.591, 13.312], [-3.755, 5.535, 13.373], [-0.979, 4.823, 13.346], [1.882, 4.265, 13.373], [-4.91, 8.301, 13.396], [-5.319, 3.268, 13.434], [-4.182, 1.989, 15.738], [-2.609, 4.274, 15.692], [-5.385, 4.937, 15.753], [-8.194, 5.466, 15.714], [-1.384, 1.442, 15.702], [-3.75, 7.179, 15.783], [-6.563, 7.716, 15.756], [0.214, 3.709, 15.699], [-4.231, 3.682, 18.086], [-2.613, 5.932, 18.106], [-5.392, 6.599, 18.139], [1.39, 2.614, 18.077], [-1.437, 3.131, 18.052], [-6.987, 4.323, 18.147], [-0.171, 0.321, 18.129], [0.207, 5.369, 18.108]]}, "structure_relaxed_in_r2scan": {"lattice_angstrom": [[3.205, 4.532, 0.0], [-9.614, 4.532, 0.0], [1.432, 1.477, 33.758]], "species": ["Ag", "Ag", "Ag", "Ag", "Ag", "Ag", "Ag", "Ag", "Ag", "Ag", "Ag", "Ag", "Ag", "Ag", "Ag", "Ag", "P", "P", "P", "P", "B", "B", "B", "B", "P", "P", "P", "P", "B", "B", "B", "B", "B", "P", "B", "P", "B", "P", "B", "P", "B", "P", "B", "P", "B", "P", "B", "P", "B", "P", "B", "P", "B", "P", "B", "P", "B", "P", "B", "P", "B", "P", "B", "P", "B", "P", "B", "P", "B", "P", "B", "P", "B", "P", "B", "P", "B", "P", "B", "P", "B", "P", "B", "P", "B", "P", "B", "P", "B", "P", "B", "P", "B", "P", "B", "P", "B", "B", "B", "B", "P", "P", "P", "P", "B", "B", "B", "B", "P", "P", "P", "P", "Ag", "Ag", "Ag", "Ag", "Ag", "Ag", "Ag", "Ag", "Ag", "Ag", "Ag", "Ag", "Ag", "Ag", "Ag", "Ag", "Ag", "Ag", "Ag", "Ag", "Ag", "Ag", "Ag", "Ag", "Ag", "Ag", "Ag", "Ag", "Ag", "Ag", "Ag", "Ag"], "cartesian_positions_angstrom": [[1.505, 5.053, -13.398], [-8.507, 4.527, -13.38], [-1.298, 5.504, -13.375], [-5.737, 3.82, -13.355], [-2.886, 3.252, -13.357], [-4.071, 5.996, -13.326], [-0.014, 2.74, -13.325], [-6.794, 6.697, -13.237], [-4.251, 7.677, -11.156], [2.642, 4.012, -11.082], [-4.549, 2.588, -11.087], [-1.636, 2.13, -11.019], [-0.151, 4.512, -11.001], [-8.407, 6.112, -10.896], [-2.977, 4.93, -10.848], [-5.74, 5.364, -10.576], [-3.191, 3.41, -8.823], [0.006, 3.389, -8.807], [-6.405, 3.416, -8.801], [-6.419, 7.921, -8.775], [-4.816, 6.87, -8.746], [1.603, 2.343, -8.679], [-4.807, 2.375, -8.684], [-1.598, 2.374, -8.644], [-1.601, 5.657, -7.23], [-4.805, 5.665, -7.23], [-1.603, 1.114, -7.218], [-8.016, 5.647, -7.214], [-0.002, 4.555, -7.19], [0.0, 0.019, -7.186], [-3.208, 4.56, -7.19], [-6.409, 4.557, -7.186], [-4.806, 6.8, -5.613], [-6.408, 3.4, -5.612], [-4.808, 2.269, -5.611], [-3.205, 3.4, -5.616], [-8.012, 6.801, -5.607], [-6.409, 7.93, -5.611], [-1.604, 2.27, -5.607], [-0.001, 3.4, -5.615], [-6.409, 4.532, -4.006], [-4.807, 5.665, -4.006], [-3.205, 4.532, -4.006], [-1.602, 5.665, -4.006], [-9.614, 4.532, -4.006], [-8.012, 5.665, -4.006], [0.0, 4.532, -4.006], [-1.602, 1.133, -4.006], [-4.807, 6.798, -2.403], [-6.409, 3.399, -2.403], [-4.807, 2.266, -2.403], [-3.205, 3.399, -2.403], [-8.012, 6.798, -2.403], [-6.409, 7.931, -2.403], [-1.602, 2.266, -2.403], [0.0, 3.399, -2.403], [-6.409, 4.532, -0.801], [-4.807, 5.665, -0.801], [-3.205, 4.532, -0.801], [-1.602, 5.665, -0.801], [-6.409, 9.064, -0.801], [-8.012, 5.665, -0.801], [0.0, 4.532, -0.801], [-1.602, 1.133, -0.801], [-4.807, 6.798, 0.801], [-6.409, 3.399, 0.801], [-4.807, 2.266, 0.801], [-3.205, 3.399, 0.801], [-8.012, 6.798, 0.801], [-6.409, 7.931, 0.801], [-1.602, 2.266, 0.801], [0.0, 3.399, 0.801], [-6.409, 4.532, 2.403], [-4.807, 5.665, 2.403], [-3.205, 4.532, 2.403], [-1.602, 5.665, 2.403], [-9.614, 4.532, 2.403], [-8.012, 5.665, 2.403], [0.0, 4.532, 2.403], [-1.602, 1.133, 2.403], [-4.807, 6.798, 4.006], [-6.409, 3.399, 4.006], [-4.807, 2.266, 4.006], [-3.205, 3.399, 4.006], [-8.012, 6.798, 4.006], [-6.409, 7.931, 4.006], [-1.602, 2.266, 4.006], [0.0, 3.399, 4.006], [-6.412, 4.537, 5.61], [-4.809, 5.667, 5.616], [-3.207, 4.537, 5.61], [-1.602, 5.667, 5.613], [-9.615, 4.535, 5.612], [-8.014, 5.668, 5.618], [0.001, 4.537, 5.612], [-1.601, 1.137, 5.612], [-1.607, 2.298, 7.182], [1.597, 2.297, 7.191], [-4.809, 6.817, 7.194], [-4.809, 2.285, 7.191], [-3.212, 3.39, 7.221], [-6.411, 3.384, 7.224], [-0.001, 3.404, 7.229], [-6.408, 7.924, 7.232], [-6.407, 4.64, 8.66], [-0.001, 0.116, 8.68], [-3.206, 4.606, 8.708], [-0.012, 4.607, 8.749], [-1.617, 5.661, 8.787], [-1.598, 1.154, 8.791], [-4.804, 5.66, 8.818], [-8.0, 5.68, 8.827], [-0.956, 3.14, 10.578], [1.803, 2.675, 10.851], [-3.611, 3.875, 10.952], [-4.967, 6.748, 11.03], [-6.452, 4.356, 11.04], [-9.33, 4.822, 11.074], [-2.126, 6.274, 11.115], [0.619, 5.408, 11.128], [0.188, 2.075, 13.285], [-6.592, 6.082, 13.347], [-2.595, 2.598, 13.341], [-3.75, 5.542, 13.373], [-0.986, 4.825, 13.327], [1.866, 4.272, 13.37], [-4.922, 8.311, 13.414], [-5.328, 3.284, 13.446], [-4.189, 1.958, 15.703], [-2.633, 4.263, 15.674], [-5.402, 4.943, 15.739], [-8.203, 5.46, 15.705], [-1.387, 1.419, 15.689], [-3.756, 7.17, 15.769], [-6.581, 7.712, 15.74], [0.19, 3.704, 15.68], [-4.229, 3.646, 18.041], [-2.615, 5.905, 18.066], [-5.396, 6.576, 18.105], [1.386, 2.592, 18.037], [-1.435, 3.106, 18.012], [-6.981, 4.291, 18.119], [-0.163, 0.293, 18.103], [0.209, 5.353, 18.066]]}}, {"contact_face": "(111)", "contact_strains_percent": [4.5, -4.8], "area_angstrom2": 72.6, "formula": "Ag60B60P60", "electron_barrier_eV": 1.18, "hole_barrier_eV": 0.77, "interface_energy_J_per_m2": 1.93, "k_mesh": [4, 4, 1], "largest_force_eV_per_angstrom": 0.034, "relaxation_settled": true, "thickest_mixed_layer_angstrom": 0.0, "contact_atoms": 60, "contact_atoms_over_3.6_angstrom_from_the_semiconductors": 40, "structure_from_the_learned_potential": {"lattice_angstrom": [[-6.409, 4.532, 0.0], [-3.205, -9.064, 0.0], [1.801, -5.768, 33.85]], "species": ["Ag", "Ag", "Ag", "Ag", "Ag", "Ag", "Ag", "Ag", "Ag", "Ag", "Ag", "Ag", "Ag", "Ag", "Ag", "Ag", "Ag", "Ag", "Ag", "Ag", "P", "P", "P", "B", "P", "P", "B", "B", "B", "B", "P", "P", "P", "P", "P", "B", "B", "B", "B", "B", "B", "P", "B", "P", "B", "P", "B", "P", "B", "P", "B", "P", "B", "P", "B", "P", "B", "P", "B", "P", "B", "P", "B", "P", "B", "P", "B", "P", "B", "P", "B", "P", "B", "P", "B", "P", "B", "P", "B", "P", "B", "P", "B", "P", "B", "P", "B", "P", "B", "P", "B", "P", "B", "P", "B", "P", "B", "P", "B", "P", "B", "P", "B", "P", "B", "P", "B", "P", "B", "P", "B", "P", "B", "P", "B", "P", "B", "P", "B", "P", "B", "B", "B", "B", "B", "P", "P", "P", "P", "P", "B", "B", "B", "B", "P", "B", "P", "P", "P", "P", "Ag", "Ag", "Ag", "Ag", "Ag", "Ag", "Ag", "Ag", "Ag", "Ag", "Ag", "Ag", "Ag", "Ag", "Ag", "Ag", "Ag", "Ag", "Ag", "Ag", "Ag", "Ag", "Ag", "Ag", "Ag", "Ag", "Ag", "Ag", "Ag", "Ag", "Ag", "Ag", "Ag", "Ag", "Ag", "Ag", "Ag", "Ag", "Ag", "Ag"], "cartesian_positions_angstrom": [[-5.239, -6.026, -13.421], [-8.741, -2.426, -13.41], [-3.638, -1.498, -13.394], [-5.842, -3.295, -13.36], [-7.119, 2.133, -13.355], [-8.121, -5.125, -13.368], [-4.214, 1.21, -13.321], [-2.933, -4.178, -13.314], [-6.517, -0.57, -13.298], [-1.36, 0.336, -13.296], [-3.598, -5.848, -11.196], [-2.002, -1.346, -11.114], [-6.47, -4.877, -11.096], [-7.22, -2.234, -11.041], [-5.406, 2.259, -11.018], [-4.855, -0.416, -10.966], [-4.265, -3.17, -10.846], [-9.371, -4.03, -10.764], [-2.564, 1.374, -10.758], [-7.719, 0.584, -10.613], [-6.406, 3.422, -8.816], [-6.409, -1.132, -8.814], [-3.202, -1.137, -8.802], [-1.588, -2.212, -8.778], [-6.4, -5.673, -8.789], [-3.204, -5.684, -8.781], [-4.796, -2.204, -8.743], [-4.811, -6.738, -8.712], [-8.009, -2.195, -8.698], [-4.808, 2.371, -8.67], [-1.6, -3.395, -7.253], [-4.805, -3.4, -7.24], [-4.807, 1.116, -7.235], [-1.594, 1.12, -7.229], [-8.0, -3.419, -7.231], [-3.203, -4.5, -7.21], [-3.196, 0.022, -7.206], [-6.414, 0.021, -7.201], [-6.397, -4.512, -7.195], [-3.197, -9.044, -7.19], [-4.805, -2.264, -5.612], [-6.403, -5.664, -5.61], [-4.803, 2.265, -5.609], [-6.408, -1.131, -5.613], [-1.601, -2.264, -5.617], [-3.2, -5.656, -5.616], [-4.8, -6.796, -5.609], [-3.203, -1.131, -5.616], [-8.008, -2.264, -5.611], [-6.405, 3.398, -5.61], [-3.205, 0.0, -4.006], [-4.807, -3.399, -4.006], [-6.409, -4.532, -4.006], [-4.807, 1.133, -4.006], [0.0, 0.0, -4.006], [-1.602, -3.399, -4.006], [-3.205, -4.532, -4.006], [-1.602, 1.133, -4.006], [-6.409, 0.0, -4.006], [-8.012, -3.399, -4.006], [-4.807, -6.798, -2.403], [-3.205, -1.133, -2.403], [-4.807, -2.266, -2.403], [-6.409, -5.665, -2.403], [-8.012, -2.266, -2.403], [-6.409, 3.399, -2.403], [-1.602, -2.266, -2.403], [-3.205, -5.665, -2.403], [-4.807, 2.266, -2.403], [-6.409, -1.133, -2.403], [-3.205, -4.532, -0.801], [-1.602, 1.133, -0.801], [-3.205, 0.0, -0.801], [-4.807, -3.399, -0.801], [-6.409, 0.0, -0.801], [-8.012, -3.399, -0.801], [0.0, 0.0, -0.801], [-1.602, -3.399, -0.801], [-6.409, -4.532, -0.801], [-4.807, 1.133, -0.801], [-1.602, -2.266, 0.801], [-3.205, -5.665, 0.801], [-4.807, -6.798, 0.801], [-3.205, -1.133, 0.801], [-4.807, 2.266, 0.801], [-6.409, -1.133, 0.801], [-8.012, -2.266, 0.801], [-6.409, 3.399, 0.801], [-4.807, -2.266, 0.801], [-6.409, -5.665, 0.801], [0.0, 0.0, 2.403], [-1.602, -3.399, 2.403], [-3.205, -4.532, 2.403], [-1.602, 1.133, 2.403], [-6.409, -4.532, 2.403], [-4.807, 1.133, 2.403], [-6.409, 0.0, 2.403], [-8.012, -3.399, 2.403], [-3.205, 0.0, 2.403], [-4.807, -3.399, 2.403], [-8.012, -2.266, 4.006], [-6.409, 3.399, 4.006], [-1.602, -2.266, 4.006], [-3.205, -5.665, 4.006], [-4.807, -2.266, 4.006], [-6.409, -5.665, 4.006], [-4.807, 2.266, 4.006], [-6.409, -1.133, 4.006], [-4.807, -6.798, 4.006], [-3.205, -1.133, 4.006], [-6.408, 0.002, 5.608], [-8.015, -3.4, 5.615], [-0.004, -0.0, 5.612], [-1.602, -3.4, 5.611], [-3.206, 0.0, 5.612], [-4.808, -3.402, 5.609], [-6.413, -4.532, 5.616], [-4.806, 1.14, 5.618], [-3.206, -4.534, 5.609], [-1.607, 1.133, 5.613], [-4.809, -2.248, 7.187], [-1.599, -2.252, 7.197], [-4.823, -6.779, 7.2], [-8.015, -2.247, 7.203], [-4.814, 2.291, 7.215], [-6.412, -1.15, 7.223], [-3.201, -1.158, 7.23], [-6.417, 3.391, 7.238], [-3.216, -5.684, 7.234], [-6.417, -5.663, 7.252], [-3.218, -4.429, 8.671], [-3.216, 0.061, 8.703], [-6.424, 0.048, 8.711], [-3.209, -9.006, 8.735], [-4.82, 1.102, 8.787], [-6.406, -4.475, 8.775], [-1.601, -3.416, 8.797], [-8.026, -3.408, 8.797], [-1.617, 1.127, 8.813], [-4.813, -3.374, 8.814], [-6.088, -6.166, 10.592], [-4.524, -1.695, 10.732], [-7.307, -0.823, 10.804], [-5.857, 3.683, 10.843], [-3.183, -7.146, 10.93], [-3.778, -4.484, 11.022], [-2.367, 0.095, 11.069], [-1.635, -2.565, 11.091], [-6.757, -3.546, 11.092], [-5.118, 1.055, 11.219], [-4.512, -6.106, 13.275], [-7.375, -5.221, 13.275], [-5.775, -0.672, 13.318], [-0.627, 0.251, 13.326], [-2.93, -1.551, 13.354], [-8.02, -2.453, 13.347], [-5.106, -3.38, 13.352], [-2.222, -4.28, 13.369], [-6.426, 2.088, 13.441], [-3.495, 1.172, 13.46], [-4.763, 2.29, 15.766], [-5.066, -7.689, 15.746], [-8.613, -4.07, 15.709], [-4.145, -0.447, 15.747], [-1.26, -1.345, 15.747], [-6.378, -2.262, 15.719], [-3.497, -3.161, 15.737], [-7.01, 0.454, 15.744], [-5.73, -4.985, 15.707], [-2.853, -5.878, 15.726], [-5.377, 0.681, 18.111], [-2.486, -0.23, 18.106], [-6.005, 3.415, 18.115], [-4.746, -2.035, 18.119], [-1.86, -2.954, 18.104], [-6.97, -3.857, 18.102], [-4.089, -4.756, 18.13], [-7.608, -1.133, 18.121], [-6.322, -6.564, 18.132], [-3.455, -7.469, 18.114]]}, "structure_relaxed_in_r2scan": {"lattice_angstrom": [[-6.409, 4.532, 0.0], [-3.205, -9.064, 0.0], [1.796, -5.775, 33.839]], "species": ["Ag", "Ag", "Ag", "Ag", "Ag", "Ag", "Ag", "Ag", "Ag", "Ag", "Ag", "Ag", "Ag", "Ag", "Ag", "Ag", "Ag", "Ag", "Ag", "Ag", "P", "P", "P", "B", "P", "P", "B", "B", "B", "B", "P", "P", "P", "P", "P", "B", "B", "B", "B", "B", "B", "P", "B", "P", "B", "P", "B", "P", "B", "P", "B", "P", "B", "P", "B", "P", "B", "P", "B", "P", "B", "P", "B", "P", "B", "P", "B", "P", "B", "P", "B", "P", "B", "P", "B", "P", "B", "P", "B", "P", "B", "P", "B", "P", "B", "P", "B", "P", "B", "P", "B", "P", "B", "P", "B", "P", "B", "P", "B", "P", "B", "P", "B", "P", "B", "P", "B", "P", "B", "P", "B", "P", "B", "P", "B", "P", "B", "P", "B", "P", "B", "B", "B", "B", "B", "P", "P", "P", "P", "P", "B", "B", "B", "B", "P", "B", "P", "P", "P", "P", "Ag", "Ag", "Ag", "Ag", "Ag", "Ag", "Ag", "Ag", "Ag", "Ag", "Ag", "Ag", "Ag", "Ag", "Ag", "Ag", "Ag", "Ag", "Ag", "Ag", "Ag", "Ag", "Ag", "Ag", "Ag", "Ag", "Ag", "Ag", "Ag", "Ag", "Ag", "Ag", "Ag", "Ag", "Ag", "Ag", "Ag", "Ag", "Ag", "Ag"], "cartesian_positions_angstrom": [[-5.249, -6.023, -13.414], [-8.742, -2.432, -13.389], [-3.655, -1.503, -13.378], [-5.842, -3.303, -13.357], [-7.137, 2.12, -13.358], [-8.134, -5.128, -13.363], [-4.225, 1.211, -13.318], [-2.941, -4.19, -13.32], [-6.527, -0.58, -13.296], [-1.37, 0.341, -13.29], [-3.619, -5.866, -11.193], [-1.998, -1.35, -11.124], [-6.486, -4.896, -11.096], [-7.182, -2.255, -11.035], [-5.446, 2.251, -11.026], [-4.864, -0.416, -10.963], [-4.262, -3.193, -10.815], [-9.376, -4.005, -10.73], [-2.591, 1.349, -10.728], [-7.749, 0.572, -10.568], [-6.402, 3.42, -8.804], [-6.419, -1.116, -8.798], [-3.194, -1.12, -8.8], [-1.593, -2.215, -8.781], [-6.396, -5.682, -8.787], [-3.199, -5.668, -8.775], [-4.805, -2.167, -8.728], [-4.8, -6.729, -8.702], [-8.015, -2.193, -8.699], [-4.805, 2.373, -8.66], [-1.603, -3.389, -7.235], [-4.807, -3.401, -7.24], [-4.808, 1.115, -7.227], [-1.591, 1.122, -7.217], [-8.006, -3.415, -7.223], [-3.204, -4.496, -7.199], [-3.196, 0.026, -7.195], [-6.419, 0.028, -7.186], [-6.404, -4.506, -7.189], [-3.198, -9.046, -7.181], [-4.809, -2.258, -5.614], [-6.404, -5.665, -5.614], [-4.806, 2.27, -5.608], [-6.411, -1.132, -5.612], [-1.603, -2.261, -5.614], [-3.203, -5.658, -5.615], [-4.802, -6.792, -5.609], [-3.202, -1.133, -5.614], [-8.012, -2.261, -5.611], [-6.407, 3.397, -5.608], [-3.205, 0.0, -4.006], [-4.807, -3.399, -4.006], [-6.409, -4.532, -4.006], [-4.807, 1.133, -4.006], [0.0, 0.0, -4.006], [-1.602, -3.399, -4.006], [-3.205, -4.532, -4.006], [-1.602, 1.133, -4.006], [-6.409, 0.0, -4.006], [-8.012, -3.399, -4.006], [-4.807, -6.798, -2.403], [-3.205, -1.133, -2.403], [-4.807, -2.266, -2.403], [-6.409, -5.665, -2.403], [-8.012, -2.266, -2.403], [-6.409, 3.399, -2.403], [-1.602, -2.266, -2.403], [-3.205, -5.665, -2.403], [-4.807, 2.266, -2.403], [-6.409, -1.133, -2.403], [-3.205, -4.532, -0.801], [-1.602, 1.133, -0.801], [-3.205, 0.0, -0.801], [-4.807, -3.399, -0.801], [-6.409, 0.0, -0.801], [-8.012, -3.399, -0.801], [0.0, 0.0, -0.801], [-1.602, -3.399, -0.801], [-6.409, -4.532, -0.801], [-4.807, 1.133, -0.801], [-1.602, -2.266, 0.801], [-3.205, -5.665, 0.801], [-4.807, -6.798, 0.801], [-3.205, -1.133, 0.801], [-4.807, 2.266, 0.801], [-6.409, -1.133, 0.801], [-8.012, -2.266, 0.801], [-6.409, 3.399, 0.801], [-4.807, -2.266, 0.801], [-6.409, -5.665, 0.801], [0.0, 0.0, 2.403], [-1.602, -3.399, 2.403], [-3.205, -4.532, 2.403], [-1.602, 1.133, 2.403], [-6.409, -4.532, 2.403], [-4.807, 1.133, 2.403], [-6.409, 0.0, 2.403], [-8.012, -3.399, 2.403], [-3.205, 0.0, 2.403], [-4.807, -3.399, 2.403], [-8.012, -2.266, 4.006], [-6.409, 3.399, 4.006], [-1.602, -2.266, 4.006], [-3.205, -5.665, 4.006], [-4.807, -2.266, 4.006], [-6.409, -5.665, 4.006], [-4.807, 2.266, 4.006], [-6.409, -1.133, 4.006], [-4.807, -6.798, 4.006], [-3.205, -1.133, 4.006], [-6.406, 0.004, 5.609], [-8.011, -3.402, 5.614], [-0.003, 0.004, 5.614], [-1.599, -3.402, 5.614], [-3.205, 0.003, 5.611], [-4.806, -3.403, 5.608], [-6.412, -4.53, 5.613], [-4.805, 1.137, 5.615], [-3.206, -4.53, 5.609], [-1.604, 1.133, 5.613], [-4.801, -2.248, 7.179], [-1.599, -2.244, 7.189], [-4.821, -6.772, 7.189], [-8.007, -2.242, 7.195], [-4.807, 2.295, 7.202], [-6.402, -1.15, 7.217], [-3.199, -1.152, 7.222], [-6.41, 3.388, 7.237], [-3.208, -5.688, 7.228], [-6.414, -5.66, 7.235], [-3.206, -4.424, 8.653], [-3.213, 0.065, 8.699], [-6.406, 0.063, 8.694], [-3.207, -8.971, 8.713], [-4.808, 1.117, 8.776], [-6.403, -4.479, 8.77], [-1.589, -3.419, 8.792], [-8.009, -3.394, 8.795], [-1.615, 1.137, 8.795], [-4.803, -3.379, 8.799], [-6.103, -6.144, 10.554], [-4.536, -1.644, 10.666], [-7.343, -0.815, 10.793], [-5.839, 3.693, 10.826], [-3.219, -7.134, 10.933], [-3.803, -4.457, 11.041], [-2.347, 0.11, 11.068], [-1.64, -2.547, 11.079], [-6.753, -3.513, 11.1], [-5.132, 1.062, 11.21], [-4.502, -6.095, 13.288], [-7.371, -5.212, 13.268], [-5.774, -0.664, 13.302], [-0.624, 0.258, 13.32], [-2.934, -1.548, 13.343], [-8.02, -2.439, 13.349], [-5.119, -3.372, 13.367], [-2.222, -4.262, 13.366], [-6.418, 2.095, 13.435], [-3.49, 1.179, 13.446], [-4.766, 2.303, 15.753], [-5.07, -7.679, 15.735], [-8.617, -4.066, 15.701], [-4.153, -0.441, 15.74], [-1.266, -1.329, 15.738], [-6.39, -2.245, 15.724], [-3.496, -3.149, 15.73], [-7.014, 0.464, 15.743], [-5.728, -4.979, 15.712], [-2.85, -5.867, 15.738], [-5.374, 0.674, 18.109], [-2.491, -0.236, 18.106], [-6.01, 3.401, 18.112], [-4.748, -2.043, 18.112], [-1.866, -2.968, 18.101], [-6.982, -3.862, 18.093], [-4.098, -4.764, 18.126], [-7.613, -1.137, 18.127], [-6.322, -6.572, 18.121], [-3.458, -7.485, 18.102]]}}], "run_times": ["structure search with the learned potential PET-MAD, 4 runs (110 to 180 atoms): 349 to 720 s each on 16 vCPUs (AMD EPYC, Intel Xeon).", "r²SCAN relaxation in our DFT code, 3 runs (144 to 180 atoms): 88 to 523 s each on 16 vCPUs (AMD EPYC, Intel Xeon).", "r²SCAN single point in our DFT code (180 atoms): 533 s on 16 vCPUs (AMD EPYC).", "r²SCAN single point in our DFT code, 2 runs (144 to 180 atoms): 164 to 544 s each on 16 vCPUs (AMD EPYC)."]}